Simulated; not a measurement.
{"formula": "PdPt3Ge2", "space_group": "Pmc2_1", "property": "plasma frequency and Fermi velocity", "method": {"name": "r²SCAN", "program": "The DFT code and BoltzTraP2 26.3.1", "known_error": "In our tests on 28 metals, its plasma frequencies missed the measured ones by 13% in the median and were mostly too high, most of all in the magnets Fe and FeSn, at 1.7 and 2.6 times the measured."}, "notes": ["BoltzTraP2 interpolated the bands from 9555 irreducible k-points. The sums over the Fermi surface are at 300 K, without spin–orbit coupling. The plasma frequency is Drude's, unscreened. All electrons are taken to have one mean free path λ, which isn't calculated. Correlations that make electrons heavier are left out."], "values": {"plasma_frequency_eV": 3.83, "rms_fermi_velocity_1e5_m_per_s": 7.16, "resistivity_times_mean_free_path_1e-16_ohm_m2": 24.7, "lowest_plasma_frequency_eV": 2.82, "highest_plasma_frequency_eV": 4.49, "resistivity_times_mean_free_path_along_best_axis_1e-16_ohm_m2": 18.2, "resistivity_times_mean_free_path_along_worst_axis_1e-16_ohm_m2": 46.6}, "structure": {"cell": {"a": 3.736, "b": 7.592, "c": 6.576}, "sites": [["Pd", "2a", 0, 0.0853, 0], ["Pt", "2a", 0, 0.3345, 0.4077], ["Pt", "2b", 0.5, 0.17, 0.6715], ["Pt", "2b", 0.5, 0.3925, 0.0703], ["Ge", "2a", 0, 0.3663, 0.7918], ["Ge", "2b", 0.5, 0.1297, 0.2937]], "relaxed_in": "r²SCAN", "starting_structure": "a calculated one from the Alexandria database"}, "ground_state": {"method": "r²SCAN", "program": "dft", "energy_above_hull_meV_per_atom": 35, "magnetic_order": "none"}, "notes_on_the_results": {"notes": ["The plasma frequency is 4.49 eV along a, 4.00 along c and 2.82 along b, with a root mean square of 3.83. On their own k-mesh, these sums have 0.17 states per eV and atom at the Fermi level.", "The resistivity times λ is 18.2 × 10⁻¹⁶ Ω m² along a, 22.2 along c and 46.6 along b, with a harmonic mean of 24.7."]}, "run_times": {"this_property": ["r²SCAN single point with band energies, 23 runs (12 atoms, 270 k-points): from 18 s (bands at 84 k-points) to 70 s (bands at 1,061 k-points) on 16 vCPUs (AMD EPYC), summing to 18 min.", "BoltzTraP2, band interpolation and Boltzmann transport, 4 runs (12 atoms, 4 bands): from 4 s (84 irreducible k-points) to 10 s (1,274 irreducible k-points) on 4 vCPUs (AMD EPYC), summing to 23 s.", "BoltzTraP2, band interpolation and Boltzmann transport, 2 runs (12 atoms, 4 bands): 39 s (3,402 irreducible k-points) and 6.1 min (9,555 irreducible k-points) on 32 vCPUs.", "Together these used 8.5 vCPU-hours."]}}